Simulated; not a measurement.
{"formula": "MgAl2O4", "space_group": "Fd-3m", "property": "a dopant's or impurity's charge states, levels and formation energy", "of": {"defect": "Br on O's site"}, "series": ["Guests on O's site in MgAl2O4 (Fd-3m)", "Br on O's site in different crystals"], "results": {"r²SCAN": {"method": {"name": "r²SCAN supercell at one k-point, searched from several starting structures in PBEsol, corrected for its size, and set against HSE06's band edges, with the energies of the states that are stable or nearly so from a larger supercell of 182 atoms", "program": "VASP 6.6.1 for the supercells and the alignment of the band edges, and our DFT code for the host's permittivities, gap in HSE06 and competing phases, with our own scripts for the search, the relaxations and the size correction", "known_error": "As it's run here, 16 levels of single donors were 0.12 eV from measured ones on average, or 39% of their mean depth. It gave no value for 4 more, which may be the harder ones. The tests of the method as it's run here weren't blind: the calculation, and our rules for which values count, were refined after results on those cases had been seen, though nothing was fitted to them. With earlier builds and no larger supercell, a blind test missed our pass mark on 20 donors, whose depths were 0.15 eV from measured ones on average (75% of the mean depth). Formation energies were checked only for 8 interstitial 3d metals in Si, and were 0.43 eV (16%) from measured ones on average, and mostly too low.", "formation_energies": "They are VASP's, all lowered by 0.13 eV, which is our DFT code's difference from it on single points at a charge of +1, each with its own elements. That is because VASP's PAW files here are lighter."}, "values": {"host_band_gap_in_HSE06_eV": 7.18, "stable_charges": [2, 1, 0], "further_charges_may_be_stable": true, "transition_levels": [{"charges": "+2/+1", "above_valence_band_eV": 0.54, "below_conduction_band_eV": 6.64}, {"charges": "+1/0", "above_valence_band_eV": null, "below_conduction_band_eV": null}], "formation_energy_with_fermi_level_at_valence_band_top_eV": {"+3": -0.85, "+2": -1.58, "+1": -1.04, "0": null, "-1": 13.91}, "formation_energy_with_fermi_level_in_mid_gap_eV": 2.55, "growth_for_these_energies": {"favours_the_defect": "most", "chemical_potentials_from_elements_at_0_K_eV": {"Br": -2.21, "O": -5.51}, "in_equilibrium_with": ["elemental Al", "solid MgBr₂ from the Materials Project", "solid Al₂O₃ from the Materials Project"]}, "unpaired_electrons": {"+2": 1, "+1": 0}, "capture_of_a_carrier": {"charge_before": 2, "captures": "electron", "zero_phonon_line_eV": 6.64, "relaxation_energy_eV": 0.67, "mean_phonon_energy_meV": 76, "huang_rhys_factor": 8.8, "classical_barrier_to_nonradiative_capture_eV": 13.26, "emission_peak_if_radiative_eV": 5.97, "emission_width_at_300_K_eV": 0.56}}, "bader_charges": {"method": "Bader's partition of r²SCAN's density in our DFT code, on VASP's structures and spins, in units of e. They are usually much smaller than formal charges.", "by_the_cell's_charge": {"+2": {"guest": -0.63, "atom_that_it_replaces": -1.73, "nearest_neighbours": [{"element": "Mg", "count": 1, "mean_charge": 1.75, "in_the_perfect_crystal": 1.75}, {"element": "Al", "count": 3, "mean_charge": 2.58, "in_the_perfect_crystal": 2.59}, {"element": "O", "count": 9, "mean_charge": -1.68, "in_the_perfect_crystal": -1.73}]}, "+1": {"guest": -0.87, "atom_that_it_replaces": -1.73, "nearest_neighbours": [{"element": "Mg", "count": 1, "mean_charge": 1.75, "in_the_perfect_crystal": 1.75}, {"element": "Al", "count": 3, "mean_charge": 2.58, "in_the_perfect_crystal": 2.59}, {"element": "O", "count": 3, "mean_charge": -1.73, "in_the_perfect_crystal": -1.73}]}}}, "second_code": {"method": "Our DFT code repeated the stable states in r²SCAN as single points on VASP's structures and spins, with its own PAW files and its own energies of the elements. It then searched each for a lower electronic state, with the spin free and the atoms held. The structures, the band edges, any change in a larger supercell and any hydrogen-like estimate are taken from the first calculation, so those aren't checked.", "levels_above_valence_band": {"(+2/+1)": {"VASP_eV": 0.54, "dft_eV": 0.55, "difference_as_percent_of_the_gap": 0.1}}, "formation_energy_from_the_elements_in_mid_gap": {"VASP_eV": 5.99, "dft_eV": 5.86, "difference_as_percent": -2.2}, "search_by_charge": {"+2": "It found no state more than 0.05 eV lower.", "+1": "It found no state more than 0.05 eV lower."}}, "g0w0": {"method": "Our DFT code ran G₀W₀ from r²SCAN, without spin–orbit coupling, on the host's own cell, with a k-mesh of 3×3×3, and on the defect's closed shells, with the supercell's 84 sites and one k-point. A closed shell's quasiparticle gives the level with the atoms held, and our own code corrects that for the cell's size, taking its charge as a point. VASP's energy of the relaxation that follows is added where an electron leaves, and subtracted where one arrives. A level that takes several electrons at once is the mean of its steps. These levels weren't converged in the cell's size or checked against measurements, and a d or f level can depend strongly on the functional from which G₀W₀ starts.", "host's_gap_eV": 8.76, "levels": {"(+2/+1)": {"r²SCAN's_level_as_percent_of_HSE06's_gap": 8, "G₀W₀'s_level_above_its_valence_band_eV": 0.35, "as_percent_of_its_gap": 4, "steps": [{"from_charge": 1, "to_charge": 2, "G₀W₀'s_level_with_the_atoms_held_eV": -0.1, "r²SCAN's_relaxation_energy_eV": 0.47, "change_in_a_larger_supercell_eV": -0.03}]}}}}, "HSE06": {"method": {"name": "HSE06 supercell at one k-point, with the atoms relaxed from where r²SCAN left them after a search in PBEsol, and corrected for its size, with r²SCAN's changes of energy in a larger supercell of 182 atoms", "program": "Our DFT code, after the semilocal runs in VASP 6.6.1, with our own scripts for the search, the relaxations and the size correction", "known_error": "As it's run here, 19 levels of single donors were 0.10 eV from measured ones on average, or 32% of their mean depth. It gave no value for 1 more, which may be the harder ones. The tests of the method as it's run here weren't blind: the calculation, and our rules for which values count, were refined after results on those cases had been seen, though nothing was fitted to them. With an earlier build of VASP, no larger supercell and the atoms held, a blind test missed our pass mark on 20 donors, whose depths were 0.13 eV from measured ones on average (59% of the mean depth)."}, "values": {"host_band_gap_eV": 7.18, "stable_charges": [2, 1, 0], "further_charges_may_be_stable": true, "transition_levels": [{"charges": "+2/+1", "above_valence_band_eV": 0.1, "below_conduction_band_eV": 7.09}, {"charges": "+1/0", "above_valence_band_eV": null, "below_conduction_band_eV": null}]}}, "DD-RSH-CAM": {"method": {"name": "DD-RSH-CAM supercell at one k-point, with the atoms relaxed from where r²SCAN left them after a search in PBEsol, and corrected for its size, with r²SCAN's changes of energy in a larger supercell of 182 atoms", "program": "Our DFT code, after the semilocal runs in VASP 6.6.1, with our own scripts for the search, the relaxations and the size correction", "known_error": "As it's run here, 20 levels of single donors were 0.15 eV from measured ones on average, or 50% of their mean depth, and mostly too deep. The tests of the method as it's run here weren't blind: the calculation, and our rules for which values count, were refined after results on those cases had been seen, though nothing was fitted to them. With an earlier build of VASP, no larger supercell and the atoms held, a blind test missed our pass mark on 17 donors, whose depths were 0.19 eV from measured ones on average (79% of the mean depth)."}, "values": {"host_band_gap_eV": 9.23, "stable_charges": null, "transition_levels": [{"charges": "+1/-1", "above_valence_band_eV": null, "below_conduction_band_eV": null}]}}}, "agreement": "The functionals r²SCAN and HSE06 agree that this defect can turn positive (a donor level), and that it is stable at a charge of +2, +1 and 0. A level counts here however deep it is, and needn't dope the crystal. Further charges may be stable in each. The defect has no settled list of charges in DD-RSH-CAM. The one level that can be compared is (+2/+1): r²SCAN and HSE06 put it 8% and 1% of the way up their gaps, and differ by 7% of the gap. Levels that aren't settled in r²SCAN, HSE06 and DD-RSH-CAM are left out of this comparison, and may differ more. These results aren't independent: the hybrids start from r²SCAN's structures and spins, or from each other's, and try no other charge, and r²SCAN takes HSE06's band edges.", "formation_energy_from_the_elements_in_mid_gap": {"about": "The guest comes from its element at 0 K, and any atom that it replaces returns to its own, so no compound limits their chemical potentials. The Fermi level is in the middle of HSE06's gap, and each method has its own lowest charge there. The elements have r²SCAN's structures and magnetic orders in each method, but for weak moments and moves worth under 0.05 eV, and any change that r²SCAN found in a larger supercell is added in each. Unless it's noted otherwise, the r²SCAN and rev-vdW-DF2 values are VASP's, shifted by our DFT code's difference from it on single points in r²SCAN. The HSE06 value comes from the same code and supercells as its levels, with no dispersion forces. The rev-vdW-DF2 value comes from single points in VASP on r²SCAN's structures and spins, at each charge within 0.5 eV of the lowest in r²SCAN. HSE06's and rev-vdW-DF2's formation energies haven't been checked against measurements.", "r²SCAN": {"program": "VASP, shifted towards our DFT code", "charge": 1, "energy_eV": 5.86}, "HSE06": {"program": "our DFT code", "charge": 1, "energy_eV": 5.68, "by_charge_with_fermi_level_at_valence_band_top_eV": {"+2": 2.0, "+1": 2.09}}, "rev-vdW-DF2": {"program": "VASP, shifted towards our DFT code", "charge": 1, "energy_eV": 5.89}, "agreement": {"on_the_sign": "they agree", "spread_eV": 0.21, "spread_as_percent_of_the_mean_size": 4}}, "explaining_quantities": {"about": "These are for the first supercell, and the charges that came out stable, except those whose energy is only an estimate. Each functional relaxes from the last one's structure, and stops once it's predicted to gain under 8 meV more (16 in r²SCAN, after its first step), so distances may be a few hundredths of an Å off its own minimum, or still the last one's. One k-point can split bonds that should be equal, by as much as 6% for a soft centre in a narrow gap, and so a splitting of that size doesn't show a real distortion. A guest's move off its site may be false too. Orbitals are Kohn–Sham ones at the supercell's one k-point, which misses the band edges, and count from that functional's own valence-band top with no correction for the cell's charge, so they aren't transition levels. The nearest atoms needn't all be bonded.", "host_band_edges_on_r²SCAN's_structure_with_the_mean_potentials_aligned": {"r²SCAN": {"valence_band_top_eV": 0.0, "conduction_band_bottom_eV": 6.2}, "HSE06": {"valence_band_top_eV": -0.86, "conduction_band_bottom_eV": 6.32}}, "host_static_permittivity_in_r²SCAN_principal_values": [8.0, 8.0, 8.0], "r²SCAN": {"moments_and_shares": "within VASP's atomic spheres", "nearest_atoms_of_the_replaced_atom_Å": {"Al": [1.92, 1.92, 1.92], "Mg": [1.94]}, "by_charge": {"+2": {"nearest_atoms_Å": {"Al": [2.43, 2.49, 2.49], "Mg": [2.51], "O": [2.76, 2.76, 2.82, 2.91, 2.91, 2.93, 2.93, 2.97]}, "guest_off_its_site_Å": 0.6, "largest_move_of_a_host_atom_Å": 1.17, "the_cell's_moment_μB": 1, "moment_on_the_guest_μB": 0.21, "highest_filled_orbital": {"eV": 0.18, "percent_on_the_guest": 16}, "lowest_empty_orbital": {"eV": 0.34, "percent_on_the_guest": 24}}, "+1": {"no_atom_moved_in_this_functional": true, "nearest_atoms_Å": {"Al": [2.38, 2.42, 2.42], "Mg": [2.47], "O": [2.81, 2.81, 2.84, 2.94, 2.94, 2.94, 2.94, 2.95]}, "guest_off_its_site_Å": 0.54, "largest_move_of_a_host_atom_Å": 1.07, "the_cell's_moment_μB": 0, "highest_filled_orbital": {"eV": 0.3, "percent_on_the_guest": 20}, "lowest_empty_orbital": {"eV": 6.97, "percent_on_the_guest": 1}}}}, "HSE06": {"moments_and_shares": "Hirshfeld's and Voronoi's, in our DFT code", "nearest_atoms_of_the_replaced_atom_Å": {"Al": [1.92, 1.92, 1.92], "Mg": [1.94]}, "by_charge": {"+3": {"is_settled": false, "nearest_atoms_Å": {"O": [2.47, 2.47, 2.76, 2.91, 2.91, 2.97, 2.97, 3.07], "Mg": [2.5], "Al": [2.62, 2.62, 2.63]}, "guest_off_its_site_Å": 0.82, "largest_move_of_a_host_atom_Å": 1.37, "the_cell's_moment_μB": 2, "moment_on_the_guest_μB": 0.53, "highest_filled_orbital": {"eV": 0.26, "percent_on_the_guest": 22}, "lowest_empty_orbital": {"eV": 1.79, "percent_on_the_guest": 30}}, "+2": {"nearest_atoms_Å": {"Al": [2.46, 2.52, 2.52], "Mg": [2.51], "O": [2.72, 2.72, 2.81, 2.88, 2.88, 2.92, 2.92, 2.98]}, "guest_off_its_site_Å": 0.63, "largest_move_of_a_host_atom_Å": 1.19, "the_cell's_moment_μB": 1, "moment_on_the_guest_μB": 0.37, "highest_filled_orbital": {"eV": 0.33, "percent_on_the_guest": 18}, "lowest_empty_orbital": {"eV": 1.17, "percent_on_the_guest": 37}}, "+1": {"nearest_atoms_Å": {"Al": [2.37, 2.41, 2.41], "Mg": [2.49], "O": [2.84, 2.83, 2.86, 2.93, 2.94, 2.94, 2.94, 2.94]}, "guest_off_its_site_Å": 0.52, "largest_move_of_a_host_atom_Å": 1.06, "the_cell's_moment_μB": 0, "highest_filled_orbital": {"eV": 0.36, "percent_on_the_guest": 25}, "lowest_empty_orbital": {"eV": 7.97, "percent_on_the_guest": 1}}}}, "DD-RSH-CAM": {"moments_and_shares": "Hirshfeld's and Voronoi's, in our DFT code", "nearest_atoms_of_the_replaced_atom_Å": {"Al": [1.91, 1.91, 1.91], "Mg": [1.95]}, "by_charge": {"+3": {"is_settled": false, "nearest_atoms_Å": {"O": [2.52, 2.52, 2.81, 2.92, 2.92, 3.0, 3.0, 3.05], "Mg": [2.53], "Al": [2.58, 2.58, 2.61]}, "guest_off_its_site_Å": 0.79, "largest_move_of_a_host_atom_Å": 1.35, "the_cell's_moment_μB": 2, "moment_on_the_guest_μB": 0.31, "highest_filled_orbital": {"eV": 0.45, "percent_on_the_guest": 35}, "lowest_empty_orbital": {"eV": 4.68, "percent_on_the_guest": 16}}, "+1": {"is_settled": false, "nearest_atoms_Å": {"Al": [2.39, 2.42, 2.42], "Mg": [2.44], "O": [2.85, 2.85, 2.87, 2.94, 2.94, 2.94, 2.95, 2.95]}, "guest_off_its_site_Å": 0.53, "largest_move_of_a_host_atom_Å": 1.02, "the_cell's_moment_μB": 0, "highest_filled_orbital": {"eV": 0.47, "percent_on_the_guest": 32}, "lowest_empty_orbital": {"eV": 10.09, "percent_on_the_guest": 1}}, "-1": {"is_settled": false, "nearest_atoms_Å": {"Al": [2.45, 2.47, 2.55], "Mg": [2.52], "O": [2.84, 2.86, 2.9, 2.92, 2.94, 2.97, 3.01, 3.01]}, "guest_off_its_site_Å": 0.4, "largest_move_of_a_host_atom_Å": 1.11, "the_cell's_moment_μB": 0, "highest_filled_orbital": {"eV": 5.31, "percent_on_the_guest": 4}, "lowest_empty_orbital": {"eV": 10.18, "percent_on_the_guest": 2}}}}}, "structure": {"host": {"relaxed_in": "r²SCAN", "relaxed_by": "our DFT code", "origin_choice": 2, "cell": {"a": 8.085}, "sites": [["Mg", "8a", 0.125, 0.125, 0.125], ["Al", "16d", 0.5, 0.5, 0.5], ["O", "32e", 0.2636, 0.2636, 0.2636]], "starting_structure": "a measured one from the Crystallography Open Database"}, "defect_in_r²SCAN": {"supercell_vectors_Å": [[-8.085, -4.042, 4.042], [-4.042, 4.042, 8.085], [-4.042, 8.085, -4.042]], "the_16_nearest_atoms_from_the_guest_by_charge_Å": {"+2": [["Al", 0.18, 2.42, 0.18], ["Al", 2.46, 0.26, 0.25], ["Al", 0.25, 0.26, 2.46], ["Mg", -1.47, -1.4, -1.47], ["O", 0.36, -1.92, -1.95], ["O", -1.95, -1.92, 0.36], ["O", -1.97, 0.39, -1.97], ["O", 2.39, 0.15, -1.66], ["O", -1.66, 0.15, 2.39], ["O", 2.42, -1.64, 0.13], ["O", 0.13, -1.65, 2.42], ["O", 0.08, 2.41, -1.72], ["O", -1.72, 2.41, 0.09], ["O", 0.31, 2.13, 2.08], ["O", 2.08, 2.13, 0.31], ["O", 2.1, 0.36, 2.1]], "+1": [["Al", 0.16, 2.37, 0.16], ["Al", 2.4, 0.21, 0.2], ["Al", 0.2, 0.21, 2.4], ["Mg", -1.43, -1.41, -1.43], ["O", 0.33, -1.98, -1.97], ["O", -1.97, -1.98, 0.33], ["O", -1.99, 0.35, -1.99], ["O", 2.39, 0.1, -1.7], ["O", -1.7, 0.1, 2.39], ["O", 2.4, -1.71, 0.1], ["O", 0.1, -1.7, 2.4], ["O", 2.07, 0.32, 2.08], ["O", 0.06, 2.38, -1.75], ["O", -1.76, 2.38, 0.06], ["O", 0.28, 2.11, 2.06], ["O", 2.06, 2.11, 0.29]]}}}, "notes": {"on all the methods": ["Charges from +3 to −1 were calculated, in a supercell of 84 atoms whose images lie 9.9 Å apart. There, at one mean-value k-point, away from Γ, VASP relaxed 41 defect structures with PBEsol, and then, with r²SCAN, the best at each charge that the defect held. A relaxation stops, often at its first step in the second functional, once it is predicted to gain under 4 meV more in the first or 8 meV in the second (16 after its first step), and that gain is counted. One that runs out of steps may have up to 50 meV left. The size correction (after Kumagai and Oba) uses a static permittivity of 8.0. Of the structures in PBEsol, 20 began from random distortions, at charges of +2, +1 and −1, and eight of these came to no usable end. Where PBEsol left other forms near the best there, the lowest few were relaxed in r²SCAN too. That stage found no clearly lower state that is counted.", "Only the nearest neighbours are listed, so longer bonds may be left out.", "Every value leaves out spin–orbit coupling, which in r²SCAN hardly changes the host's gap.", "The host was relaxed with its symmetry kept. On a coarser k-mesh that both codes took, VASP's gap with the supercell's PAW files differs from our DFT code's in HSE06 by −0.018 eV (−0.3%), and in DD-RSH-CAM by −0.079 eV (−0.9%). The conduction-band bottom is set by our DFT code's gap, so depths below it from VASP's cells would change by as much against VASP's own.", "DD-RSH-CAM's share of exact exchange comes from the electronic permittivity in r²SCAN, and wasn't made self-consistent. Fitted to the screening in the random-phase approximation on r²SCAN's bands, its inverse range is 1.50 Å⁻¹.", "The search can still miss a lower structure. In 91 settled defects of a random sample, twelve further random starting structures at each charge that they held lowered the least energy at some Fermi level by over 0.1 eV in 11, in r²SCAN's first supercell. The median of those falls was 0.4 eV (17% of the gap), and the largest 1.9 eV. Counting unstable charges too, 27 of 424 states fell by over 0.1 eV. This record's values include no such further random structures.", "To scale any error here, 0.1 eV is 1.4% of this crystal's gap in HSE06. The tests and other runs of ours that the methods' notes cite mostly used earlier builds of the programs."], "on r²SCAN": ["Aligned by the mean electrostatic potential, HSE06's valence-band top lies 0.86 eV below r²SCAN's, and its conduction-band bottom 0.11 eV above r²SCAN's, whose gap is 6.20 eV with the supercell's settings. Unless it is said below, a deep level stays put while those edges move, so its depth changes by that edge's shift.", "With r²SCAN, VASP also relaxed the states that are stable or nearly so in a larger supercell, of 182 atoms whose images lie 12.8 Å apart, and corrected them likewise. That changed their energies by −0.09 eV at +2, −0.11 eV at +1 and +0.39 eV at −1. The results include those changes, while the structures and the relaxation that follows a capture are the first cell's. Any other charge takes the change of the nearest one that was repeated. Counting from the valence-band top, the first cell alone gave (+2/+1) at 0.57 eV; (+1/0) not settled. A still larger cell might move the formation energy by up to as much again, either way.", "The level (+1/0) isn't settled: at a charge of 0, the search for a trapped electron found, as its lowest, one that has at most a quarter of its orbital on any one atom, and whose depth this method can't give. It isn't known whether the defect can turn negative.", "At a charge of +1, it has 3 Al at 2.38 to 2.42 Å, 1 Mg at 2.47 Å and 3 O at 2.81 to 2.84 Å, where O had 3 Al at 1.92 Å and 1 Mg at 1.94 Å, and lies 0.5 Å off the site, and one Mg atom has moved 1.1 Å away from the defect's site. At a charge of +2, with one unpaired electron and 45% of the atoms' spin on one Br and two O, it has 3 Al at 2.43 to 2.49 Å, 1 Mg at 2.51 Å and 9 O at 2.76 to 2.97 Å, where O had 3 Al at 1.92 Å, 1 Mg at 1.94 Å and 6 O at 2.87 Å, and lies 0.6 Å off the site, and one Mg atom has moved 1.2 Å away from the defect's site.", "At a charge of −1 it or the atoms near it can rearrange, but the best such structure that was found misses being stable by 0.67 eV where it comes nearest: it has 3 Al at 2.44 to 2.53 Å, 1 Mg at 2.53 Å and 6 O at 2.83 to 2.96 Å, where O had 3 Al at 1.92 Å, 1 Mg at 1.94 Å and 3 O at 2.55 to 2.87 Å, and lies 0.4 Å off the site, and one O atom has moved 1.1 Å off its site.", "At a charge of +2 the defect can capture an electron from the conduction-band bottom, which frees 6.64 eV. The atoms then move, by 1.0 amu^½ Å in mass-weighted distance, and give 0.67 eV to phonons, so the emission peaks at 5.97 eV. Of that relaxation, 0.39 eV is the correction for the cell's size, mostly for the ions' polarisation beyond it. The motion and its forces are only those within the cell. By the forces that set off that motion, the phonons' mean energy is 76 meV, and so the Huang–Rhys factor is 8.8. That makes the band 0.53 eV wide at half its height in the cold, and 0.56 eV at 300 K. The two states' parabolas cross 13.3 eV up, which is the classical barrier to capture without light. Any error in HSE06's gap passes into these energies. Stiff modes rule the phonons' mean energy, so the Huang–Rhys factor is a lower bound. In our tests of an earlier version of this method in GaN, emission peaks were 0.15 to 0.9 eV too low, or 4 to 26% of its gap.", "At a charge of −1 the extra electrons spread widely from each of the search's usual starting structures that settled in PBEsol, whose conduction band lies too low. So four distorted starting structures were relaxed again at a k-point where that band lies 0.95 eV higher. The lowest structure that kept those electrons localised was relaxed in r²SCAN at the usual k-point, and kept them there too.", "These further numbers aren't settled. A state at a charge of 0 isn't counted, since a carrier might trap itself more deeply. If it is counted, then by r²SCAN's own states, at +3, +2, +1, 0 and −1, (+1/0) lies 0.86 eV inside the conduction band. At a charge of 0 the search for a trapped electron found one that is bound by 0.13 eV, but only 16% of it lies on its leading atom. The distortion that traps the electron costs 2.09 eV, so that its light would peak at 4.96 eV.", "These numbers aren't settled, and are only for information. With the Fermi level at the valence-band top, the formation energy came out at 6.06 eV or less at a charge of 0. A bound isn't a run's energy, but that of the next charge with a weakly bound carrier added.", "Br₂ and O₂ are taken as no richer than at 1000 K and 1 bar, and all else is at 0 K. With the Fermi level less than 1.04 eV above the valence-band top its energy is below zero, so it would form until it had pushed the Fermi level back.", "The supercell's shape and volume were held, and the strain around this Br reaches its images, so the formation energies may be too high or too low.", "At a charge of +3, where it isn't stable, the last carriers may be the band's own, which only so small a cell holds near the defect. The size correction reaches 2.3 eV in the first supercell, so the energy at a charge of +3 is less sure. The level (+2/+1) lies inside r²SCAN's own valence band, and would leave the gap if it moved with that edge to HSE06's. By this method, the last hole at a charge of +2 is bound hardly more deeply, if at all, than one that traps itself in the perfect crystal, which gains 0.67 eV with its self-interaction avoided. So it may belong or pass to the host, and that charge may not be stable. HSE06 often makes so wide a gap too narrow, by a few tenths of an eV or, in the widest, by over 2 eV, so levels may lie further from one edge or both than is given, and one just inside the true gap may be missed. The edges' error also passes into the formation energies of charged states, and of those with a shallow or localised carrier.", "The chemical potentials rest on energies at 0 K in r²SCAN, by our DFT code, of the elements, the host and any competing phases, each relaxed within its symmetry and searched for lower magnetic states in small cells. Those phases were picked from lists of known and predicted crystals by earlier calculations and learned potentials' estimates, so one may have been missed. Unmeasured cells that seem to be only the host with a little of the guest weren't counted."], "on HSE06": ["Our DFT code then relaxed the perfect cell and six of the defect's structures in HSE06, on the same lattice. The perfect cell's atoms hardly moved. The valence-band top and the gap of 7.18 eV are HSE06's by our DFT code for the crystal's own cell, whose atoms were relaxed likewise, but on a k-mesh and with its symmetry kept. That hardly changed the gap.", "A charge of +3 isn't counted, since its last carriers may belong to the host, and stay near the defect only in so small a cell. But it may be a real state of the defect.", "At each structure's end our DFT code searched for a lower electronic state, with the net spin free. The atoms were held in that search, so it can miss a state that is lower only once they have moved. For the states that count it found none more than 0.03 eV lower.", "With r²SCAN, VASP also relaxed the states that are stable or nearly so in a larger supercell, of 182 atoms whose images lie 12.8 Å apart, and corrected them likewise. That changed their energies by −0.09 eV at +2, −0.11 eV at +1 and +0.39 eV at −1. HSE06 wasn't run in that cell, and its energies at those charges are given the same changes. Any other charge takes the change of the nearest one that was repeated.", "As the Fermi level rises through the gap, the defect's charge seems to go from +3 to +2, then +1, then 0. (+3/+2) isn't settled, and came out 0.03 eV above the valence-band top and 7.15 eV below the conduction-band bottom. (+2/+1) lies 0.10 eV above the valence-band top and 7.09 eV below the conduction-band bottom. (+1/0) isn't settled: at a charge of 0, the search for a trapped electron found, as its lowest, one that has at most a quarter of its orbital on any one atom, and whose depth this method can't give. It isn't known whether the defect can turn negative.", "Counting from the valence-band top, the study from r²SCAN's energies, in the same gap, has (+2/+1) at 0.54 eV; (+1/0) not settled.", "At a charge of +1, it has 3 Al at 2.37 to 2.41 Å, 1 Mg at 2.49 Å and 3 O at 2.83 to 2.86 Å, where O had 3 Al at 1.92 Å and 1 Mg at 1.94 Å, and lies 0.5 Å off the site, and one Mg atom has moved 1.1 Å away from the defect's site. At a charge of +2, with one unpaired electron and 37% of the atoms' spin on one Br, it has 3 Al at 2.46 to 2.52 Å, 1 Mg at 2.51 Å and 9 O at 2.72 to 2.98 Å, where O had 3 Al at 1.92 Å, 1 Mg at 1.94 Å and 6 O at 2.87 Å, and lies 0.6 Å off the site, and one Mg atom has moved 1.2 Å away from the defect's site. At a charge of +3, with two unpaired electrons and 73% of the atoms' spin on one Br and two O, it has 7 O at 2.47 to 2.97 Å, 1 Mg at 2.50 Å and 3 Al at 2.63 Å, where O had 3 Al at 1.92 Å, 1 Mg at 1.94 Å and 4 O at 2.87 Å, and lies 0.8 Å off the site, and one Mg atom has moved 1.4 Å away from the defect's site.", "At a charge of −1 it can rearrange, but the best such structure that was found misses being stable by 0.41 eV where it comes nearest: it has 3 Al at 2.45 to 2.54 Å, 2 Mg at 2.52 to 3.18 Å and 6 O at 2.83 to 2.96 Å, where O had 3 Al at 1.92 Å, 1 Mg at 1.94 Å and 3 O at 2.55 to 2.87 Å, and lies 0.4 Å off the site, and one O atom has moved 1.1 Å off its site.", "In HSE06 some of the charge is in a band at a charge of 0, so that state is left out.", "The defect's own relaxation in HSE06 gained 0.40 eV at +3, 0.03 eV at +2, 0.01 eV at +1 and 0.01 eV at −1.", "That near the valence-band top, and at so high a charge, (+3/+2) and (+2/+1) may not lie in the gap at all, given the error of the correction for the cell's size. At a charge of −1 the extra electrons spread widely from each of the search's usual starting structures that settled in PBEsol, whose conduction band lies too low. So four distorted starting structures were relaxed again at a k-point where that band lies 0.95 eV higher. The lowest structure that kept those electrons localised was relaxed in r²SCAN at the usual k-point, and kept them there too.", "These further numbers aren't settled. A state at a charge of 0 isn't counted, since some of the charge is in a band. A state at a charge of 0 isn't counted, since a carrier is held only weakly or loosely, and a distortion that wasn't calculated might trap it. If they are counted, then by HSE06's own states, at +3, +2, +1, 0 and −1, (+1/0) lies 0.68 eV inside the conduction band, and the uncounted state at a charge of 0 misses being stable by 0.80 eV. The energy of an electron in a wide orbital depends on the cell. At its one k-point, the perfect crystal's lowest empty level lies 0.78 eV above the conduction-band bottom, and the electron gains up to 0.17 eV by exchange with itself.", "In the study in r²SCAN, the last hole at a charge of +2 is bound hardly more deeply, if at all, than one that traps itself in the perfect crystal, which gains 0.67 eV with its self-interaction avoided. So it may belong or pass to the host, and that charge may not be stable. HSE06 often makes so wide a gap too narrow, by a few tenths of an eV or, in the widest, by over 2 eV, so levels may lie further from one edge or both than is given, and one just inside the true gap may be missed.", "The search can miss holes that are trapped on separate anions, and the hybrid was given a further start for them only where its notes say so, on one choice of atoms. So a state with several holes may lie lower than any here, by some tenths of an eV or more, which would move or add levels on the valence band's side."], "on DD-RSH-CAM": ["Our DFT code then relaxed the perfect cell and six of the defect's structures in DD-RSH-CAM, on the same lattice. The perfect cell's atoms moved by up to 0.01 Å, which gained 0.05 eV, and the defect's structures were given the same moves beforehand. The valence-band top and the gap of 9.24 eV are DD-RSH-CAM's by our DFT code for the crystal's own cell, whose atoms were relaxed likewise, but on a k-mesh and with its symmetry kept. That narrowed the gap by 0.02 eV. DD-RSH-CAM's share of exact exchange falls from 100% at short range to 34% at long range, which is the inverse of the crystal's electronic permittivity, and is half way between at 0.3 Å.", "A charge of +3 isn't counted, since its last carriers may belong to the host, and stay near the defect only in so small a cell. But it may be a real state of the defect.", "At each structure's end our DFT code searched for a lower electronic state, with the net spin free. The atoms were held in that search, so it can miss a state that is lower only once they have moved. For the states that count it found none more than 0.03 eV lower.", "With r²SCAN, VASP also relaxed the states that are stable or nearly so in a larger supercell, of 182 atoms whose images lie 12.8 Å apart, and corrected them likewise. That changed their energies by −0.09 eV at +2, −0.11 eV at +1 and +0.39 eV at −1. DD-RSH-CAM wasn't run in that cell, and its energies at those charges are given the same changes. Any other charge takes the change of the nearest one that was repeated.", "As the Fermi level rises through the gap, the defect's charge seems to go from +3 to +1, then −1. (+3/+1) isn't settled, and came out 1.45 eV above the valence-band top and 7.79 eV below the conduction-band bottom. It takes more than one electron at once (negative U), and there the charge +2 lies 0.40 eV higher. (+1/−1) isn't settled: at a charge of 0, the search for a trapped electron found, as its lowest, one that has at most a quarter of its orbital on any one atom, and whose depth this method can't give. Whatever that state's energy, the charges +1 and −1 cross 8.75 eV above the valence-band top and 0.48 eV below the conduction-band bottom, so the donor level is at least that deep. The charge of −1 may not be stable at all, since the state at a charge of 0 may lie lower.", "Counting from the valence-band top, the study from r²SCAN's energies, in HSE06's gap of 7.2 eV, has (+2/+1) at 0.54 eV; (+1/0) not settled. That puts (+2/+1) 6.64 eV below HSE06's conduction-band bottom.", "At a charge of +1, it has 3 Al at 2.39 to 2.42 Å, 1 Mg at 2.44 Å and 3 O at 2.85 Å, where O had 3 Al at 1.91 Å and 1 Mg at 1.95 Å, and lies 0.5 Å off the site, and one Mg atom has moved 1.0 Å away from the defect's site. At a charge of +3, with two unpaired electrons and 81% of the atoms' spin on two O and one Br, it has 8 O at 2.52 to 3.05 Å, 1 Mg at 2.53 Å and 3 Al at 2.58 to 2.61 Å, where O had 3 Al at 1.91 Å, 1 Mg at 1.95 Å and 5 O at 2.54 to 2.87 Å, and lies 0.8 Å off the site, and one Mg atom has moved 1.3 Å away from the defect's site. At a charge of −1, it has 3 Al at 2.45 to 2.55 Å, 2 Mg at 2.52 to 3.19 Å and 6 O at 2.84 to 2.97 Å, where O had 3 Al at 1.91 Å, 1 Mg at 1.95 Å and 3 O at 2.54 to 2.87 Å, and lies 0.4 Å off the site, and one O atom has moved 1.1 Å off its site.", "In DD-RSH-CAM some of the charge is in a band at a charge of 0, so that state is left out.", "The defect's own relaxation in DD-RSH-CAM gained 0.91 eV at +3, 0.14 eV at +2, 0.03 eV at +1 and 0.05 eV at −1.", "The following capture's numbers are only for information, and aren't settled, since one of its two states isn't counted as stable. At a charge of +3 the defect can capture an electron from the conduction-band bottom, which frees 7.39 eV. The atoms then move, by 2.8 amu^½ Å in mass-weighted distance, and give 1.08 eV to phonons, so the emission peaks at 6.32 eV. Of that relaxation, 0.27 eV is the correction for the cell's size, mostly for the ions' polarisation beyond it. The motion and its forces are only those within the cell. By the forces that set off that motion, the phonons' mean energy is 85 meV, and so the Huang–Rhys factor is 13. That makes the band 0.71 eV wide at half its height in the cold, and 0.74 eV at 300 K. The two states' parabolas cross 9.3 eV up, which is the classical barrier to capture without light. Any error in DD-RSH-CAM's gap passes into these energies. This capture is at the level (+3/+2), 1.84 eV above the valence-band top and 7.39 eV below the conduction-band bottom. That isn't among the levels above, since the state at a charge of +2 misses being stable by 0.40 eV where it comes nearest. In that state, with one unpaired electron and 49% of the atoms' spin on one Br, it has 3 Al at 2.47 to 2.54 Å, 1 Mg at 2.50 Å and 11 O at 2.73 to 3.01 Å, where O had 3 Al at 1.91 Å, 1 Mg at 1.95 Å and 8 O at 2.54 to 2.87 Å, and lies 0.6 Å off the site, and one Mg atom has moved 1.2 Å away from the defect's site.", "At a charge of −1 the extra electrons spread widely from each of the search's usual starting structures that settled in PBEsol, whose conduction band lies too low. So four distorted starting structures were relaxed again at a k-point where that band lies 0.95 eV higher. The lowest structure that kept those electrons localised was relaxed in r²SCAN at the usual k-point, and kept them there too.", "These further numbers aren't settled. A state at a charge of 0 isn't counted, since a carrier is held only weakly or loosely, and a distortion that wasn't calculated might trap it. If it is counted, then by DD-RSH-CAM's own states, at +3, +2, +1, 0 and −1, (+1/0) lies 0.17 eV inside the conduction band, and the uncounted state at a charge of 0 misses being stable by 0.65 eV.", "In our tests on oxides of Zn, Cd or main-group metals, DD-RSH-CAM's gap was usually wider than the measured one, in nine of them by 0.7 eV on average. So this gap may be too wide, and levels may lie nearer one edge or both than is given.", "The search can miss holes that are trapped on separate anions, and the hybrid was given a further start for them only where its notes say so, on one choice of atoms. So a state with several holes may lie lower than any here, by some tenths of an eV or more, which would move or add levels on the valence band's side."]}, "run_times": ["HSE06 single point, with a search for lower states, in our DFT code (84 atoms): 163 s on 8 vCPUs (AMD EPYC).", "HSE06 relaxation, with a search for lower states, in our DFT code, 7 runs (84 atoms): 75 to 2,262 s each on 8 vCPUs (AMD EPYC, Intel Xeon).", "HSE06 band edges of the host in our DFT code (14 atoms): 12 s on 16 vCPUs (AMD EPYC).", "HSE06 relaxation of the host's own cell in our DFT code (14 atoms): 20 s on 8 vCPUs (AMD EPYC).", "HSE06 band edges of the host in our DFT code (14 atoms): 80 s on 8 vCPUs (Intel Xeon).", "DD-RSH-CAM single point, with a search for lower states, in our DFT code, 2 runs (84 atoms): 335 to 1,458 s each on 8 vCPUs (AMD EPYC, Intel Xeon).", "DD-RSH-CAM relaxation, with a search for lower states, in our DFT code, 7 runs (84 atoms): 305 to 2,810 s each on 8 vCPUs (AMD EPYC, Intel Xeon).", "DD-RSH-CAM band edges of the host in our DFT code (14 atoms): 18 s on 16 vCPUs (AMD EPYC).", "DD-RSH-CAM relaxation of the host's own cell in our DFT code (14 atoms): 108 s on 8 vCPUs (Intel Xeon).", "DD-RSH-CAM band edges of the host in our DFT code (14 atoms): 52 s on 8 vCPUs (AMD EPYC).", "HSE06 single point of a reference in our DFT code, 2 runs (2 to 4 atoms): 10 to 15 s each on 8 vCPUs (AMD EPYC).", "r²SCAN single point, with a search for lower states, in our DFT code, 3 runs (84 atoms): 34 to 75 s each on 8 vCPUs (AMD EPYC, Intel Xeon).", "r²SCAN single point of a reference in our DFT code, 2 runs (2 to 4 atoms): 4 to 9 s each on 8 vCPUs (AMD EPYC, Intel Xeon).", "G₀W₀ of the host in our DFT code (14 atoms): 7 s on 16 vCPUs (AMD EPYC).", "G₀W₀ of a doped supercell in our DFT code (84 atoms): 42 s on 16 vCPUs (AMD EPYC)."]}